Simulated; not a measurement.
{"what": "The least recoil energy that knocks GaCl off a surface, as in sputtering and in the ion step of plasma atomic layer etching", "surface": "a rearranged form of amorphous InGaZnO₄ with OH, then modified (OH replaced by Cl: 8 in the cell, or 6.9 per nm²)", "kick": "It's given to the group GaCl, led by its Ga, with ligands that it shared with its neighbours, along the outward normal. All its atoms get the same velocity, whereas a real collision usually hits one. Of a recoil of the Ga alone, only 66% would be the motion of the group as a whole, so its threshold could be quite different.", "series": "Other records change the material, its ending, the modifier, its coverage, the kicked atoms or the angle.", "method": "Born–Oppenheimer molecular dynamics in plane-wave PAW DFT, with r²SCAN in VASP, a cutoff of 400 eV and no dipole correction. It has Γ alone, Gaussian smearing of 0.08 eV, whose free energy it follows, and the PAW files Cl, Ga_d, H, In_d, O and Zn.", "search": "The kicked atoms are given one common velocity, and the rest start still, at 0 K. Velocity Verlet moves them on VASP's forces, with no thermostat and a time step that keeps each move under about 0.1 Å. As bonds stretch, the electrons are solved again from spin-polarised starts, and a lower state is taken. A trial near the threshold then goes back to about where that state became the lower. The energy that it still gains is added to the outward motion of the kicked atoms and their ligands. A trial ends once the leading atom has turned back, or has come clear, with whatever it carries, by 2.5 Å more than the covalent radii's sum and at least 4 Å, or by 0.8 Å less once it's over the whole slab and pulled by under 0.2 eV/Å. One that does neither in 1.6 ps or 700 steps, or that nears the slab's next image, counts as not leaving. One that is clear counts as leaving if it has energy to spare. That is its kinetic energy along the normal, less the binding that remains and the numerical drift of the total energy, of which a hot molecule, or one with atoms that weren't kicked, is charged only its rise's share. The binding comes from the slab and the fragment calculated apart, each neutral and as it stands. Kicks are tried until one that takes it off and one that doesn't lie within 6%. That assumes that a stronger kick never does less, which can fail where the atom runs into others or can take them with it.", "limits": "This is one site and one direction, and counts only the first flight. What leaves is taken to be neutral, and the electrons stay in their lowest state that was found. Their total spin is free to change, which a real flight may be too quick for, and would then cost more. There are no vibrations, which would spread the threshold, and no spin–orbit coupling, which would lower it for a heavy open-shell atom. It isn't the ion energy at which sputtering begins, since an ion passes on only part of its energy, and that has to be turned outwards.", "check_against_measurements": "Three thresholds in r²SCAN were checked against electron-beam damage. A threshold's largest part is the energy to free an atom, which was checked by 24 elements' cohesive energies, without zero-point or spin–orbit terms. In r²SCAN those are a mean of 0.36 eV (6%) off, and the differences between elements 0.51 eV (25%), of which 94% have the right sign. The three thresholds meet the marks that were set beforehand, and those differences miss theirs, of 20%. Neither check has a surface of this sort, so it's unchecked.", "slab": "Ga₁₂In₁₂Zn₁₂Cl₈H₆O₄₇, over 116 Å². The slab was cut from a glass that the learned potential PET-MAD-S 1.6 quenched from the melt, and that r²SCAN+rVV10 relaxed to zero stress. Its lower part is held, and carries three split water molecules. That potential placed the water, and annealed the slab, and r²SCAN+rVV10 then chose among several forms. This is one patch of 1.2 nm² of one glass, whose sites differ from each other and from other patches'. All that, and any count in its name, describes the surface as it was first made. A further search with nothing added, on learned potentials and then in DFT, found a rearranged form, which is the start here. Its energy against the first, in eV a cell, is -0.44 in r²SCAN+rVV10, -0.20 in RPBE and -0.43 in rev-vdW-DF2. Back bonds broken: 3 Ga–O, 2 In–O and 1 Zn–O. New ones: 2 In–O, 1 Ga–O and 1 Zn–O. A real surface needn't have this form. The modified layer is the lowest, in r²SCAN+rVV10 in our DFT code, of those that learned potentials proposed after 9,311 trial structures. A plasma leaves a layer that is less ordered, and often thicker. Its lattice is r²SCAN+rVV10's, from our DFT code. Its free atoms were relaxed in r²SCAN in VASP, to a largest force of 0.04 eV/Å.", "threshold_in_r²SCAN": {"no_threshold": "The search was stopped unfinished, for want of computing time. A kick of 19.73 eV took the Ga off, as GaCl. One of 17.92 eV didn't."}, "the_kicked_atoms": {"about": "In r²SCAN, before the kick. Bonds are judged by distance, up to 1.25 times the covalent radii's sum, but none is counted between a compound's cations, and only one for an H on a non-metal. Bader's charges scatter by about 0.1 e between like atoms.", "kicked_mass_Da": 105.2, "depth_of_the_Ga_under_the_highest_atom_Å": 2.35, "bonds_to_the_rest_Å": {"Ga–O": [1.84, 1.86, 2.11], "Ga–Cl": [2.58], "Cl–Zn": [2.58]}, "bonds_within_the_group_Å": {"Ga–Cl": [2.2]}, "in_the_way": "Going straight, a kicked Ga would pass 2.02 Å from Cl 91. They're 2.58 Å apart at rest, and their covalent radii sum to 2.24.", "Bader_charges_e": {"the_kicked_Ga": 1.8, "the_whole_group": 1.23, "mean_of_the_atoms_that_hold_it": {"Cl": -0.57, "O": -1.27, "Zn": 1.27}}, "the_slab's_gap_on_these_k_points_eV": 2.01}, "frozen_removal_energy": {"about": "The energy to take the kicked atoms far away with every atom frozen, theirs and the slab's, as single points on the r²SCAN structure. The slab and the free atoms are each neutral, and each the lowest that a few starting spins led to. The other methods start from r²SCAN's electronic states, and only rVV10 has long-range dispersion. Nothing relaxes, so it's more than a desorption energy.", "eV": {"r²SCAN": 7.55, "r²SCAN+rVV10": 7.97, "PBEsol": 7.4, "RPBE": 5.56, "HSE06": 7.4}, "the_methods": "agree that it costs energy", "spread_eV": 2.41, "spread_%_of_r²SCAN's": 32.0, "moments_in_r²SCAN_μB": {"free GaCl": 0, "the slab that is left": 2.0}}, "trials_in_r²SCAN": [{"kick_eV": 10.87, "outcome": "the Ga turned back", "after_fs": 491, "steps_calculated": 170, "highest_rise_of_the_group's_centre_Å": 4.31, "drift_of_the_total_energy_%_of_the_kick": 7.6}, {"kick_eV": 13.59, "outcome": "the Ga turned back", "after_fs": 471, "steps_calculated": 169, "highest_rise_of_the_group's_centre_Å": 5.19, "drift_of_the_total_energy_%_of_the_kick": 6.8}, {"kick_eV": 16.99, "outcome": "the Ga turned back", "after_fs": 427, "steps_calculated": 167, "highest_rise_of_the_group's_centre_Å": 5.97, "drift_of_the_total_energy_%_of_the_kick": 5.3}, {"kick_eV": 17.92, "outcome": "the Ga turned back", "after_fs": 417, "steps_calculated": 167, "highest_rise_of_the_group's_centre_Å": 5.87, "gained_by_changes_of_spin_state_eV": 0.02, "drift_of_the_total_energy_%_of_the_kick": 4.0}, {"kick_eV": 19.73, "outcome": "GaCl leaves", "after_fs": 183, "steps_calculated": 90, "highest_rise_of_the_group's_centre_Å": 7.18, "kinetic_energy_along_the_normal_eV": 5.6, "binding_that_remains_eV": 0.08, "spare_eV": 5.44, "gained_by_changes_of_spin_state_eV": 0.02, "drift_of_the_total_energy_%_of_the_kick": 0.5}, {"kick_eV": 21.72, "outcome": "GaCl leaves", "after_fs": 139, "steps_calculated": 80, "highest_rise_of_the_group's_centre_Å": 6.45, "kinetic_energy_along_the_normal_eV": 8.69, "binding_that_remains_eV": 0.09, "spare_eV": 8.53, "gained_by_changes_of_spin_state_eV": 0.02, "drift_of_the_total_energy_%_of_the_kick": 0.4}, {"kick_eV": 26.33, "outcome": "GaCl leaves", "after_fs": 101, "steps_calculated": 75, "highest_rise_of_the_group's_centre_Å": 5.78, "kinetic_energy_along_the_normal_eV": 14.36, "binding_that_remains_eV": 0.24, "spare_eV": 14.09, "gained_by_changes_of_spin_state_eV": 0.01, "drift_of_the_total_energy_%_of_the_kick": 0.1}], "the_slowest_flight_that_left": {"about": "In r²SCAN, after the kick of 19.73 eV. The rise, the kinetic energy and the pull are along the normal, for the centre of mass of the kicked atoms with any ligands that hung on them, less any that have broken away. Their moment is that within the PAW spheres, which hold only part of it.", "columns": ["fs", "rise_Å", "kinetic_energy_eV", "the_cell's_potential_energy_eV", "pull_back_eV_per_Å", "moment_μB"], "rows": [[8.83, 0.53, 18.77, 0.92, 3.27, 0.0], [18.14, 1.06, 16.53, 2.6, 4.72, 0.0], [27.97, 1.58, 14.13, 3.93, 4.38, 0.0], [36.62, 2.0, 12.34, 5.02, 4.14, 0.0], [47.52, 2.5, 10.33, 6.73, 3.86, 0.0], [60.85, 3.05, 8.42, 8.7, 2.64, 0.26], [74.54, 3.57, 7.44, 9.28, 1.3, 0.49], [86.58, 4.01, 6.94, 9.84, 1.07, 0.48], [101.52, 4.53, 6.42, 9.51, 0.97, 0.45], [115.45, 5.0, 6.03, 9.71, 0.69, 0.37], [132.9, 5.57, 5.71, 10.19, 0.39, 0.27], [148.1, 6.06, 5.58, 9.8, 0.1, 0.18], [162.55, 6.52, 5.57, 10.04, -0.03, 0.06], [178.49, 7.03, 5.6, 10.47, -0.06, 0.0]], "hardest_pull_eV_per_Å": 4.72, "at_a_rise_of_Å": 1.06, "as_GaCl_comes_clear": {"angle_from_the_normal_deg": 17, "kinetic_energy_of_its_sideways_motion_eV": 0.54, "kinetic_energy_of_its_rotation_and_vibration_eV": 0.21, "kinetic_energy_of_the_slab_eV": 2.96, "largest_move_of_an_atom_of_the_slab_Å": 2.09}}, "tests_of_the_method": {"The frozen removal energy in r²SCAN on a shifted 2×2 mesh": {"eV": 7.55, "difference_eV": 0.01, "difference_%": 0.1}}, "structure": {"about": "In Å, with atoms counted from 0.", "cell": [[10.829, 0.0, 0.0], [0.318, 10.751, 0.0], [0.0, 0.0, 25.6]], "symbols": ["O", "O", "Zn", "Zn", "O", "In", "In", "O", "O", "O", "Zn", "O", "O", "In", "Ga", "Ga", "O", "O", "O", "O", "O", "Zn", "O", "In", "In", "O", "O", "O", "O", "In", "O", "In", "Zn", "O", "Ga", "Zn", "In", "O", "Zn", "O", "O", "H", "H", "O", "H", "H", "O", "H", "H", "In", "O", "O", "O", "O", "Ga", "O", "O", "Zn", "O", "O", "Ga", "O", "O", "O", "Ga", "Ga", "In", "Zn", "Zn", "In", "In", "Ga", "O", "O", "O", "Ga", "O", "O", "Zn", "Zn", "O", "O", "O", "O", "Ga", "Ga", "Ga", "O", "Cl", "O", "Cl", "Cl", "Cl", "Cl", "Cl", "Cl", "Cl"], "positions": [[8.868, 9.608, 3.05], [4.489, 2.702, 5.114], [3.717, 7.121, 3.902], [6.086, 3.032, 4.03], [6.423, 4.947, 3.963], [3.377, 4.463, 5.578], [2.622, 1.39, 5.402], [1.716, 3.176, 5.243], [3.888, 10.652, 4.162], [0.259, 7.92, 5.051], [0.766, 6.134, 4.088], [2.601, 5.678, 4.016], [10.501, 5.272, 5.447], [7.698, 0.346, 4.124], [4.83, 9.322, 5.173], [9.493, 8.29, 4.071], [5.386, 7.717, 4.442], [3.435, 8.628, 6.243], [8.09, 4.944, 6.619], [6.345, 10.305, 5.376], [8.415, 7.617, 5.45], [1.709, 9.127, 5.236], [9.246, 10.39, 5.787], [6.727, 6.307, 5.645], [10.23, 7.105, 6.838], [7.258, 2.042, 5.269], [2.184, 5.177, 7.183], [3.678, 0.929, 7.12], [9.913, 2.411, 6.734], [0.573, 3.853, 6.89], [4.987, 5.459, 6.582], [7.68, 9.351, 6.783], [4.381, 7.154, 7.381], [0.994, 0.127, 5.881], [10.218, 0.599, 6.681], [8.079, 2.971, 6.749], [5.629, 1.426, 6.6], [6.286, 7.765, 7.385], [2.419, 8.978, 7.968], [6.467, 2.804, 7.964], [10.09, 6.826, 2.95], [9.985, 6.903, 2.0], [9.552, 5.044, 5.396], [6.706, 1.677, 2.732], [6.159, 1.301, 2.038], [6.772, 5.285, 3.134], [2.513, 8.651, 3.381], [1.832, 8.44, 2.737], [3.297, 10.146, 3.561], [2.3, 5.55, 9.272], [0.567, 8.535, 7.831], [3.312, 7.436, 8.903], [10.378, 5.4, 8.201], [7.129, 5.693, 9.191], [10.232, 9.286, 9.084], [8.794, 8.269, 8.331], [6.585, 0.11, 7.991], [5.729, 4.621, 8.221], [2.887, 10.232, 9.425], [1.411, 2.167, 8.157], [2.884, 1.22, 8.77], [9.807, 0.327, 8.522], [3.485, 1.977, 10.351], [8.768, 3.032, 9.476], [8.677, 4.88, 8.608], [7.154, 7.572, 9.177], [7.303, 1.372, 9.406], [4.109, 8.667, 10.169], [9.622, 0.083, 11.911], [1.942, 2.491, 11.964], [10.684, 2.129, 9.503], [4.655, 3.369, 10.672], [8.16, 7.817, 10.942], [0.409, 1.136, 11.243], [10.276, 6.511, 12.786], [7.974, 3.619, 11.343], [7.961, -0.012, 10.833], [1.001, 3.763, 10.497], [11.375, 7.883, 11.993], [1.879, 10.272, 11.165], [6.405, 2.826, 10.785], [5.986, 8.786, 10.068], [9.15, 5.012, 10.974], [10.941, 9.316, 10.75], [8.618, 6.49, 12.072], [7.185, 9.358, 11.387], [0.184, 5.109, 11.593], [4.23, 4.656, 9.467], [13.851, 8.389, 12.182], [1.203, 6.4, 10.775], [2.72, 0.629, 13.234], [6.937, 5.353, 12.942], [6.478, 9.473, 13.39], [8.7, 2.27, 12.918], [10.527, 9.614, 13.697], [3.943, 4.041, 12.666], [0.719, 3.957, 13.574]], "held_atoms": [0, 1, 2, 3, 4, 5, 6, 7, 8, 9, 10, 11, 12, 13, 14, 15, 16, 17, 18, 19, 20, 21, 22, 23, 24, 25, 26, 27, 28, 29, 30, 31, 32, 33, 34, 35, 36, 37, 38, 39, 40, 41, 42, 43, 44, 45, 46, 47, 48], "kicked_atoms": [75, 93], "direction_of_the_kick": [0, 0, 1], "moves_of_over_0.2_Å_by_the_end_of_the_trial_at_19.73_eV": {"O 52": [0.05, 0.08, 0.2], "O 56": [0.23, 0.11, 0.05], "O 59": [0.02, 0.17, 0.14], "O 61": [0.24, -0.03, 0.08], "O 62": [-0.18, -0.03, 0.1], "O 63": [0.06, -0.06, -0.6], "Zn 68": [0.14, -0.26, -0.03], "O 72": [-0.49, -0.44, 0.56], "Ga 75": [-0.26, 0.51, 6.96], "O 76": [0.2, -0.25, 0.02], "O 77": [-0.12, 0.02, 0.29], "Zn 78": [-0.12, -0.28, -0.19], "O 80": [-0.23, -0.21, -0.03], "O 82": [-0.08, 0.13, 0.3], "O 83": [0.23, -0.2, -0.03], "Ga 84": [-0.46, -0.4, 0.73], "Ga 85": [0.06, -0.2, 0.07], "Ga 86": [-0.1, -0.21, 0.44], "O 89": [0.44, -0.42, 0.49], "Cl 91": [0.89, 0.53, 1.82], "Cl 93": [-1.34, 1.76, 7.62], "Cl 94": [0.02, -0.2, -0.02], "Cl 95": [0.15, 0.21, 0.08], "Cl 96": [0.15, -0.21, 0.27]}}, "run_times": ["r²SCAN relaxation in VASP (97 atoms): 1,506 s on 16 vCPUs (Intel Xeon).", "single point in VASP (r²SCAN), 7 runs (95 to 97 atoms): 215 to 3,756 s each on 16 vCPUs (AMD EPYC, Intel Xeon).", "single points of a free atom or molecule in VASP, in several spin states (r²SCAN), 4 runs (2 atoms): 48 to 68 s each on 16 vCPUs (AMD EPYC, Intel Xeon).", "a leg of a r²SCAN trajectory in VASP, 43 runs (97 atoms): 505 to 6,671 s each on 16 vCPUs (AMD EPYC, Intel Xeon).", "single points in VASP (r²SCAN, r²SCAN+rVV10, PBEsol, RPBE), 2 runs (95 to 97 atoms): 354 to 1,205 s each on 16 vCPUs (Intel Xeon).", "single points of a free atom or molecule in VASP, in several spin states (r²SCAN, r²SCAN+rVV10, PBEsol, RPBE) (2 atoms): 69 s on 16 vCPUs (AMD EPYC).", "r²SCAN single point in VASP, with Bader's charges by critic2 (97 atoms): 240 s on 16 vCPUs (Intel Xeon).", "single points in VASP (r²SCAN, HSE06), 2 runs (95 to 97 atoms): 1,085 to 2,942 s each on 16 vCPUs (AMD EPYC).", "single points of a free atom or molecule in VASP, in several spin states (r²SCAN, HSE06) (2 atoms): 90 s on 16 vCPUs (Intel Xeon)."]}